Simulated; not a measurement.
{"formula": "Pd3Te4", "space_group": "C2/m", "property": "surface energy and work function", "of": {"face": "(1 0 0)", "termination": "Pd, with Te at 1.20 Å beneath it as cut"}, "method": {"name": "r²SCAN on a slab", "program": "dft", "known_error": "In our r²SCAN tests, work functions were 0.2 eV too low on average and up to 0.7 (37 faces of 16 crystals), and five elements' mean surface energies within 21% of measurement; compounds' are untested."}, "notes": ["The surface stress is rough: in our test on one face of a metal, it went from 0.8 to 1.9 N/m with the mesh and the thickness.", "The cut breaks 20.5 Pd–Te (2.78 to 2.80 Å) and 6.8 Pd–Pd (2.93 Å) bonds per nm², for the two new faces together.", "The slab is bare and stoichiometric. A learned potential (PET-OMat) chose its cut and starting positions, from which r²SCAN relaxed it. A reconstruction may have been missed, and no other thickness was tried.", "The values leave out spin–orbit coupling."], "caution": "Some of these results are doubtful; see the notes after them.", "structure": {"cell": {"a": 13.255, "b": 4.177, "c": 7.005, "beta": 121.46}, "sites": [["Pd", "2a", 0, 0, 0], ["Pd", "4i", 0.259, 0, 0.2745], ["Te", "4i", 0.1178, 0, 0.4598], ["Te", "4i", 0.3651, 0, 0.0241]], "relaxed_in": "r²SCAN", "starting_structure": "a calculated one from the Alexandria database", "slab": {"atoms": 21, "thickness_A": 17.0, "surface_cell": {"a": 4.18, "b": 7.0, "gamma": 90.0}}}, "values": {"surface_energy_J_per_m2": 0.28, "work_function_eV": 4.92, "tensile_surface_stress_averaged_over_directions_N_per_m": -0.1, "outer_atoms_move_out_from_slab_middle_A": {"Pd": -2.59}}, "ground_state": {"method": "r²SCAN", "program": "dft", "energy_above_hull_meV_per_atom": 12, "magnetic_order": "none"}, "notes_on_the_results": {"notes": ["Relaxing forms new Pd–Te bonds of 2.78 Å in place of severed ones.", "It moves Pd atoms by up to 2.6 Å, so the values are of a face that has rearranged, and may no longer end as it was cut.", "The atoms of so soft a crystal can stay where the learned potential left them, with forces under the limit, so the outer atoms' moves are unsure.", "The remaining notes are on the crystal's structure and ground state.", "Learned potentials relaxed some other structures of this formula and put them higher, and DFT didn't calculate them, so one may still be lower."]}, "run_times": {"this_property": ["The learned potential PET-OMat, first guess at the structure, which DFT may not use (7 atoms): 11 s on 4 vCPUs (AMD EPYC).", "The learned potential PET-OMat, screening and relaxations of candidate slabs, 3 runs (at most 112 atoms): from 40 s (1 face) to 4.0 min (16 faces) on 16 vCPUs (AMD EPYC), summing to 5.5 min.", "r²SCAN relaxation in a fixed cell (21 atoms, 54 k-points, cell with vacuum, 5 steps): 28 s on 16 vCPUs (AMD EPYC).", "r²SCAN single point (21 atoms, 104 k-points, cell with vacuum): 4 s on one H100 GPU.", "r²SCAN single point, 2 runs (7 atoms): 67 s (1,144 k-points) and 73 s (1,248 k-points) on 4 vCPUs (Intel Xeon 6975P-C).", "r²SCAN relaxation in a fixed cell, 3 runs (cell with vacuum): from 45 s (21 atoms, 81 k-points, 5 steps) to 3.2 min (42 atoms, 30 k-points, 6 steps) on 16 vCPUs (AMD EPYC), summing to 4.9 min.", "r²SCAN single point, 5 runs: from 27 s (7 atoms, 1,144 k-points) to 3.3 min (42 atoms, 56 k-points, cell with vacuum) on 16 vCPUs, summing to 6.9 min.", "Together these used 4.9 vCPU-hours and 4 s of an H100.", "These runs were for 4 cuts of its faces together."]}}